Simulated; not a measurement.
{"property": "local vibrational modes of a defect", "host": "bulk 2H-WS₂", "formula": "WS2", "defect": "an interstitial H", "symbol": "H_i", "charge": "-1", "space_group_of_the_host": "P6_3/mmc", "series": ["Local modes of an interstitial atom in bulk 2H-WS₂", "Local modes of H_i in bulk 2H-WS₂, by charge", "Local modes of H_i(-1) across hosts"], "method": "Every value is calculated by DFT, and not measured, in the plane-wave PAW program VASP 6.6.1, and is in the meta-GGA r²SCAN unless it's under another method's name. The cell has 72 sites, on the measured lattice (Schutte et al., Journal of Solid State Chemistry, 1987, doi:10.1016/0022-4596(87)90057-0), with one mean-value k-point, a cutoff of 500 eV and the PAW files H_GW, S_GW and W_sv_GW. Its charge has a uniform background, and its forces no correction for that. Each run began with a rough one in PBEsol, from neutral atoms, whose mismatch in charge can set off a BRMIX warning there. The form and spin that it starts from were the lowest at this charge in HSE06, in a search of many sites, shapes and spins in our DFT code, on an earlier build, in which this charge is stable for some Fermi levels. That leaves out states whose carrier spreads into the host's bands. Such a search misses a lower form in about 4% of cases. r²SCAN relaxed that start, and moved the light atom (H#1) by ±0.02 Å along three axes. The other force constants began as the perfect supercell's in r²SCAN, with guessed springs for new bonds. Those that a local mode needs were then calculated, by further moves along it, until at least 95% of it lay along calculated moves. That analysis is by our own code. To compare methods, the screened hybrid HSE06 and the GGAs PBEsol and RPBE were each set to relax the defect in that cell, and to move it there along the highest of those modes, up to three (only the highest of a degenerate set), allowing for a small change in their shape. All keep that one lattice. Each method's own would change its values. A stretch's anharmonic levels solve Schrödinger's equation on r²SCAN's curve along that mode alone. That leaves out its coupling to bends, rotation and the neighbours' own motion, which matters most for H between two atoms or in a strong hydrogen bond. There is no dispersion term, spin–orbit coupling, temperature or zero-point expansion of the lattice.", "lab_check": "For modes of H, r²SCAN passed a check against 43 measured lines, mostly stretches, in Si, Ge, III–V and II–VI compounds and oxides. Taking the anharmonic fundamental where one is given, it was 3.3% off on average and 12% at worst, and its changes between defects in one host were 15% off, with the right sign in all 61 that were over 3%. Ten of those stretches have only a harmonic value, which was 5% too high on average. With the same anharmonic shifts, HSE06 was about 4% off (mostly too high), PBEsol 6% (mostly too low) and RPBE 3%. Over both H and heavier atoms, 45 isotope shifts were 4.6% off. Most of the measured lines were read in abstracts, reviews and tables, and no mode in a gap of the host's bands was among them.", "known_error": "In 95 defects in oxides, nitrides and other crystals with wide gaps, a cell of about twice this size changed local modes by 0.5% on average and 2.6% at most, but for one that relaxed otherwise. A 2×2×2 k-mesh changed those of about 120 defects by 0.2% on average and 3% at most. Harder PAW files at 950 eV changed 115 defects' modes by 0.5% on average and 7% at most. Moving every atom changed three defects' by at most 0.2%. A mode near a band's edge can count as local in one cell and not in another, and one can be missed if it's weakly localised, above all in a gap, or if it lies mostly on a displaced neighbour. Under 1,000 cm⁻¹ HSE06's values, which come from its forces, are now and then rough. ", "definitions": "A local mode here lies outside the perfect crystal's phonon bands (over 1% above their top, or in a gap and 2.5% clear of them), and has at least 30% of its kinetic energy on the light atoms and their neighbours. The defect's other atoms may have modes of their own, which are given apart, and only where they were calculated and lie over 2% above the bands. The point group is that of the atoms within about 3 Å of the defect, to 0.05 Å. Modes that it makes degenerate are given as one, at their mean, since the cell's shape and its k-points can split them, and can lower the point group too. Wavenumbers are harmonic unless they're called anharmonic, and are for each element's commonest isotope. Whether a mode shows in infrared absorption or Raman scattering isn't calculated. A light atom's force constants and own wavenumbers are with every other atom held, along its three principal axes, and aren't lines of a spectrum. Its quartiles are those of the wavenumbers among which its kinetic energy along that axis is shared once all atoms move. Inside the host's bands these are rough, since they rest mostly on the perfect crystal's force constants, and are no sharp lines. A small v is a vacancy.", "structure_in_r²SCAN": {"shape": "One H lies between the sites, with 1 S at 1.48 Å.", "point_group": "Cs", "atoms_Å": {"H#1": "0.000 0.000 0.000", "S#2": "-1.011 0.561 0.920"}, "largest_force_left_eV/Å": 0.005}, "electrons_in_r²SCAN": {"net_spin_μB": 0, "least_gap_within_one_spin_at_the_k_point_eV": 0.69, "energies_of_other_net_spins_above_it_unrelaxed_eV": {"2 μB": 0.65}}, "top_of_the_host's_phonon_bands_in_r²SCAN": "449 cm⁻¹, from the force constants of a perfect cell of 120 sites. Those lack the long-range field of the longest longitudinal optical waves, which may lie higher, or in a gap. Without that field a gap among the optical bands can also close, and a mode in it then isn't listed.", "local_modes": [{"r²SCAN_wavenumber_cm⁻¹": 1520, "degeneracy": 1, "lies": "238% above the host's phonon bands", "motion": "It mainly stretches S#2–H#1.", "shares_of_its_kinetic_energy": {"H#1": 0.98}, "moves_for_a_longest_of_1": {"H#1": "0.67 -0.38 -0.64"}, "changes_of_bonds_with_those_moves": {"H#1–S#2": 1.02}, "direction_of_H#1's_move": "50° from the c axis", "isotopes_in_r²SCAN": [{"change": "D in place of H at H#1", "wavenumber_cm⁻¹": 1084, "shift_cm⁻¹": -435.4, "ratio_of_H's_to_D's": 1.402}], "anharmonic_in_r²SCAN": {"fundamental_cm⁻¹": "not given, as the stretch pulls on the neighbours too hard for one coordinate to describe it, which makes its harmonic value rough too", "change_in_S#2–H#1_in_Å_and_energy_in_eV": ["-0.383 1.715", "-0.191 0.257", "0.000 0.000", "0.191 0.092", "0.383 0.232", "0.574 0.345", "0.765 0.428", "0.957 0.486"]}, "by_method_cm⁻¹": {"r²SCAN": 1520, "HSE06": 1691, "PBEsol": 1120, "RPBE": 1336}, "methods'_range_as_%_of_their_mean": 40.3}, {"r²SCAN_wavenumber_cm⁻¹": 808, "degeneracy": 1, "lies": "80% above the host's phonon bands", "motion": "H#1 moves across its bond to S#2: a bend, or wag.", "shares_of_its_kinetic_energy": {"H#1": 0.97, "S#2": 0.03}, "moves_for_a_longest_of_1": {"H#1": "0.52 -0.36 0.77"}, "direction_of_H#1's_move": "39° from the c axis", "isotopes_in_r²SCAN": [{"change": "D in place of H at H#1", "wavenumber_cm⁻¹": 581, "shift_cm⁻¹": -227.0, "ratio_of_H's_to_D's": 1.391}, {"change": "³⁴S in place of ³²S at S#2", "wavenumber_cm⁻¹": 807, "shift_cm⁻¹": -0.6}], "by_method_cm⁻¹": {"r²SCAN": 808, "HSE06": 856, "PBEsol": 721, "RPBE": 757}, "methods'_range_as_%_of_their_mean": 17.2}, {"r²SCAN_wavenumber_cm⁻¹": 705, "degeneracy": 1, "lies": "57% above the host's phonon bands", "motion": "H#1 moves across its bond to S#2: a bend, or wag.", "shares_of_its_kinetic_energy": {"H#1": 0.97, "S#2": 0.02}, "moves_for_a_longest_of_1": {"H#1": "0.52 0.85 0.05"}, "direction_of_H#1's_move": "87° from the c axis", "isotopes_in_r²SCAN": [{"change": "D in place of H at H#1", "wavenumber_cm⁻¹": 509, "shift_cm⁻¹": -196.3, "ratio_of_H's_to_D's": 1.386}, {"change": "³⁴S in place of ³²S at S#2", "wavenumber_cm⁻¹": 705, "shift_cm⁻¹": -0.5}], "by_method_cm⁻¹": {"r²SCAN": 705, "HSE06": 754, "PBEsol": 641, "RPBE": 667}, "methods'_range_as_%_of_their_mean": 16.4}, {"r²SCAN_wavenumber_cm⁻¹": 240, "degeneracy": 1, "lies": "in the gap between the host's phonon bands, from 190 to 299 cm⁻¹", "motion": "It's mostly a motion of other atoms, with under a tenth of its kinetic energy on H#1.", "shares_of_its_kinetic_energy": {"S#2": 0.74, "H#1": 0.02}, "moves_for_a_longest_of_1": {"H#1": "-0.86 0.49 -0.16", "S#2": "-0.77 0.45 0.42"}, "changes_of_bonds_with_those_moves": {"H#1–S#2": 0.28}, "isotopes_in_r²SCAN": [{"change": "D in place of H at H#1", "wavenumber_cm⁻¹": 237, "shift_cm⁻¹": -3.1, "ratio_of_H's_to_D's": 1.013}, {"change": "³⁴S in place of ³²S at S#2", "wavenumber_cm⁻¹": 234, "shift_cm⁻¹": -5.3}]}], "light_atoms_in_r²SCAN": [{"atom": "H#1", "neighbours_Å": {"S#2": 1.478}, "principal_axes": [{"axis": "-0.66 0.38 0.65", "force_constant_eV/Å²": 8.42, "own_wavenumber_cm⁻¹": 1507, "quartiles_cm⁻¹": [1520, 1520, 1520]}, {"axis": "-0.53 0.37 -0.76", "force_constant_eV/Å²": 2.36, "own_wavenumber_cm⁻¹": 798, "quartiles_cm⁻¹": [810, 810, 810]}, {"axis": "0.53 0.85 0.05", "force_constant_eV/Å²": 1.8, "own_wavenumber_cm⁻¹": 697, "quartiles_cm⁻¹": [710, 710, 710]}], "harmonic_zero_point_energy_saved_by_D_meV": 54}], "bonds_by_method_Å": {"H#1–S#2": {"r²SCAN": 1.478, "HSE06": 1.455, "PBEsol": 1.562, "RPBE": 1.511}}, "host_crystal": {"primitive_cell_Å": ["3.1530 0.0000 0.0000", "-1.5765 2.7306 0.0000", "0.0000 0.0000 12.3230"], "supercell_matrices": {"72 sites": [[-2, 2, 0], [-4, -2, 0], [1, 0, 1]]}}, "run_times": ["r²SCAN relaxation, force constants and local modes, in VASP, in the small cell (73 atoms): 2,271 s on 16 vCPUs (Intel Xeon).", "HSE06 relaxation and displacements, in VASP, in the small cell (73 atoms): 4,116 s on 32 vCPUs (AMD EPYC).", "PBEsol relaxation and displacements, in VASP, in the small cell (73 atoms): 530 s on 16 vCPUs (Intel Xeon).", "RPBE relaxation and displacements, in VASP, in the small cell (73 atoms): 576 s on 16 vCPUs (AMD EPYC).", "r²SCAN single point at another spin, in VASP, in the small cell (73 atoms): 197 s on 16 vCPUs (AMD EPYC)."]}